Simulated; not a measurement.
{"series": "added Cl, on bare VN(100)", "what_changes": "the coverage", "about": "These values are gathered from the members' own records, and the series may have further members that aren't given here. A pair of members is compared in the methods that have both. The methods disagree on it if two put it in opposite orders, each by more than any stated margin, and it's otherwise too close to tell if one is within that margin. Signs are counted likewise. A percentage is null where the mean size is within the margin. Agreement between methods doesn't show that they're right.", "quantities": [{"quantity": "the mean energy of 1/2 Cl₂(g) → Cl(surface), in eV", "methods_and_checks": ["r²SCAN+rVV10, on the lowest structures that a search on learned potentials and DFT's relaxations found. A mean or a change counts from the starting surface. RPBE and rev-vdW-DF2 are single points on the r²SCAN+rVV10 structures and lattice, and of those only rev-vdW-DF2 has dispersion. The cell keeps the untreated lattice, so a modified layer can be strained. Energies have no zero-point, thermal or spin–orbit terms, and none is a barrier. These values haven't been checked against measurements."], "members": [{"member": "1.5 per nm², or 1/8 for each (1×1) cell of the unreconstructed face", "note": "The added atoms lie on the surface, and break none of its back bonds. Its own record lists a doubt.", "r²SCAN+rVV10": -2.22, "RPBE": -1.49, "rev-vdW-DF2": -1.7}, {"member": "3.0 per nm², or 1/4 for each (1×1) cell of the unreconstructed face", "note": "The added atoms lie on the surface, and break none of its back bonds. Its own record lists a doubt.", "r²SCAN+rVV10": -2.14, "RPBE": -1.36, "rev-vdW-DF2": -1.61}, {"member": "6.0 per nm², or 1/2 for each (1×1) cell of the unreconstructed face", "note": "Back bonds broken in the cell: 3. Added atoms that lie beneath a neighbour: 0. Atoms other than H, N, O, S and halogens that lie over 1.2 Å from the starting places that they best match: 1 V (up to 1.5 Å). Its own record lists a doubt.", "r²SCAN+rVV10": -2.03, "RPBE": -1.29, "rev-vdW-DF2": -1.58}, {"member": "9.0 per nm², or 3/4 for each (1×1) cell of the unreconstructed face", "note": "Back bonds broken in the cell: 5. Added atoms that lie beneath a neighbour: 0. Atoms other than H, N, O, S and halogens that lie over 1.2 Å from the starting places that they best match: 1 V (up to 5.0 Å; 1 lifted by over 1.5 Å, and at most 2.1). New bonds among the surface's own atoms: 1 V–N. Its own record lists a doubt.", "r²SCAN+rVV10": -1.92, "RPBE": -1.21, "rev-vdW-DF2": -1.6}, {"member": "11.9 per nm², or 1 for each (1×1) cell of the unreconstructed face", "note": "Back bonds broken in the cell: 13. Added atoms that lie beneath a neighbour: 1. Atoms other than H, N, O, S and halogens that lie over 1.2 Å from the starting places that they best match: 2 V (up to 5.0 Å; 2 lifted by over 1.5 Å, and at most 3.8). New bonds among the surface's own atoms: 3 V–N. Its own record lists a doubt.", "r²SCAN+rVV10": -1.69, "RPBE": -1.11, "rev-vdW-DF2": -1.38}, {"member": "17.9 per nm², or 3/2 for each (1×1) cell of the unreconstructed face", "note": "Back bonds broken in the cell: 15. Added atoms that lie beneath a neighbour: 3. Atoms other than H, N, O, S and halogens that lie over 1.2 Å from the starting places that they best match: 3 V (up to 5.1 Å; 3 lifted by over 1.5 Å, and at most 4.3). New bonds among the surface's own atoms: 2 V–N. Its own record lists a doubt.", "r²SCAN+rVV10": -1.45, "RPBE": -0.9, "rev-vdW-DF2": -1.21}], "agreement": {"margin": 0.03, "all methods": {"on_each_member's_sign": {"agree": 6, "disagree": 0}, "on_each_pair's_order": {"agree": 12, "disagree": 0, "too_close_to_tell": 3}}, "RPBE against r²SCAN+rVV10": {"on_each_member's_sign": {"agree": 6, "disagree": 0}, "on_each_pair's_order": {"agree": 15, "disagree": 0}, "mean_difference": 0.682, "mean_absolute_difference_as_percent_of_the_mean_size": 35.7, "mean_absolute_difference_in_changes_between_members_as_percent_of_their_mean_size": 31.1}, "rev-vdW-DF2 against r²SCAN+rVV10": {"on_each_member's_sign": {"agree": 6, "disagree": 0}, "on_each_pair's_order": {"agree": 12, "disagree": 0, "too_close_to_tell": 3}, "mean_difference": 0.395, "mean_absolute_difference_as_percent_of_the_mean_size": 20.7, "mean_absolute_difference_in_changes_between_members_as_percent_of_their_mean_size": 41.6}}}, {"quantity": "the change of the work function, in eV", "methods_and_checks": [{"for": ["1.5 per nm², or 1/8 for each (1×1) cell of the unreconstructed face", "3.0 per nm², or 1/4 for each (1×1) cell of the unreconstructed face"], "about": "r²SCAN+rVV10, on the lowest structures that a search on learned potentials and DFT's relaxations found. A mean or a change counts from the starting surface. RPBE and rev-vdW-DF2 are single points on the r²SCAN+rVV10 structures and lattice, and of those only rev-vdW-DF2 has dispersion. The cell keeps the untreated lattice, so a modified layer can be strained. Energies have no zero-point, thermal or spin–orbit terms, and none is a barrier. These values haven't been checked against measurements."}, {"for": ["6.0 per nm², or 1/2 for each (1×1) cell of the unreconstructed face", "9.0 per nm², or 3/4 for each (1×1) cell of the unreconstructed face", "11.9 per nm², or 1 for each (1×1) cell of the unreconstructed face", "17.9 per nm², or 3/2 for each (1×1) cell of the unreconstructed face"], "about": "r²SCAN+rVV10, on the lowest structures that a search on learned potentials and DFT's relaxations found. A mean or a change counts from the starting surface. RPBE and rev-vdW-DF2 are single points on the r²SCAN+rVV10 structures and lattice, and of those only rev-vdW-DF2 has dispersion. The cell keeps the untreated lattice, so a modified layer can be strained. Energies have no zero-point, thermal or spin–orbit terms, and none is a barrier. These values haven't been checked against measurements. A rebuilt layer's shift of levels depends on the structure that its search ended in, which all the methods share. In 76 such layers a second search moved it by a mean 22% (0.24 eV) in r²SCAN+rVV10, and by up to 2 eV, with a change of sign. It moved 78 plain overlayers' shifts by a mean 4%, and seven of those by 0.05 to 0.5 eV."}], "members": [{"member": "1.5 per nm², or 1/8 for each (1×1) cell of the unreconstructed face", "note": "Its own record lists a doubt.", "r²SCAN+rVV10": 1.56, "RPBE": 1.26, "rev-vdW-DF2": 1.12}, {"member": "3.0 per nm², or 1/4 for each (1×1) cell of the unreconstructed face", "note": "Its own record lists a doubt.", "r²SCAN+rVV10": 2.52, "RPBE": 2.07, "rev-vdW-DF2": 1.8}, {"member": "6.0 per nm², or 1/2 for each (1×1) cell of the unreconstructed face", "note": "Its own record lists a doubt.", "r²SCAN+rVV10": 2.41, "RPBE": 2.11, "rev-vdW-DF2": 1.85}, {"member": "9.0 per nm², or 3/4 for each (1×1) cell of the unreconstructed face", "note": "Its own record lists a doubt.", "r²SCAN+rVV10": 2.09, "RPBE": 1.77, "rev-vdW-DF2": 1.49}, {"member": "11.9 per nm², or 1 for each (1×1) cell of the unreconstructed face", "note": "Its own record lists a doubt.", "r²SCAN+rVV10": 2.86, "RPBE": 2.46, "rev-vdW-DF2": 2.09}, {"member": "17.9 per nm², or 3/2 for each (1×1) cell of the unreconstructed face", "note": "Its own record lists a doubt.", "r²SCAN+rVV10": 2.73, "RPBE": 2.42, "rev-vdW-DF2": 2.09}], "agreement": {"margin": 0.03, "all methods": {"on_each_member's_sign": {"agree": 6, "disagree": 0}, "on_each_pair's_order": {"agree": 13, "disagree": 1, "too_close_to_tell": 1}}, "RPBE against r²SCAN+rVV10": {"on_each_member's_sign": {"agree": 6, "disagree": 0}, "on_each_pair's_order": {"agree": 14, "disagree": 1}, "mean_difference": -0.347, "mean_absolute_difference_as_percent_of_the_mean_size": 14.7, "mean_absolute_difference_in_changes_between_members_as_percent_of_their_mean_size": 12.4}, "rev-vdW-DF2 against r²SCAN+rVV10": {"on_each_member's_sign": {"agree": 6, "disagree": 0}, "on_each_pair's_order": {"agree": 13, "disagree": 1, "too_close_to_tell": 1}, "mean_difference": -0.622, "mean_absolute_difference_as_percent_of_the_mean_size": 26.3, "mean_absolute_difference_in_changes_between_members_as_percent_of_their_mean_size": 25.4}}}, {"quantity": "the energy to take off VCl(g), in eV", "methods_and_checks": ["r²SCAN+rVV10. Each value is one local removal from the lowest structure that a search found, with ligands from within 5 Å. What stays behind was only relaxed, so a value is an upper bound, and can jump by several eV between members with the atom that was within reach and how well its hole heals. All the methods share those structures, so their agreement doesn't make such a jump a trend in etching. None has been checked against a measurement. RPBE and rev-vdW-DF2 are single points on the r²SCAN+rVV10 structures and lattice, and of those only rev-vdW-DF2 has dispersion. The cell keeps the untreated lattice, so a modified layer can be strained. Energies have no zero-point, thermal or spin–orbit terms, and none is a barrier."], "members": [{"member": "1.5 per nm², or 1/8 for each (1×1) cell of the unreconstructed face", "note": "Bonds cut: 5 V–N. It had 1 of its 1 ligand already. With the rest in its lowest known form it would be 6.46 eV in r²SCAN+rVV10, by a run with a doubt. Its own record lists a doubt.", "r²SCAN+rVV10": 6.71, "RPBE": 5.22, "rev-vdW-DF2": 6.59}, {"member": "3.0 per nm², or 1/4 for each (1×1) cell of the unreconstructed face", "note": "Bonds cut: 5 V–N. It had 1 of its 1 ligand already. Its own record lists a doubt.", "r²SCAN+rVV10": 6.57, "RPBE": 4.78, "rev-vdW-DF2": 6.23}, {"member": "6.0 per nm², or 1/2 for each (1×1) cell of the unreconstructed face", "note": "Bonds cut: 5 V–N and 3 V–Cl. It had 1 of its 1 ligand, but by the net change it left 1 of those behind, and took 1 from other atoms. Its own record lists a doubt.", "r²SCAN+rVV10": 6.46, "RPBE": 4.86, "rev-vdW-DF2": 6.29}, {"member": "9.0 per nm², or 3/4 for each (1×1) cell of the unreconstructed face", "note": "Bonds cut: 5 V–N. It had 1 of its 1 ligand already. Its own record lists a doubt.", "r²SCAN+rVV10": 6.13, "RPBE": 4.71, "rev-vdW-DF2": 6.55}], "agreement": {"margin": 0.03, "all methods": {"on_each_member's_sign": {"agree": 4, "disagree": 0}, "on_each_pair's_order": {"agree": 3, "disagree": 3}}, "RPBE against r²SCAN+rVV10": {"on_each_member's_sign": {"agree": 4, "disagree": 0}, "on_each_pair's_order": {"agree": 5, "disagree": 1}, "mean_difference": -1.57, "mean_absolute_difference_as_percent_of_the_mean_size": 24.4, "mean_absolute_difference_in_changes_between_members_as_percent_of_their_mean_size": 65.9}, "rev-vdW-DF2 against r²SCAN+rVV10": {"on_each_member's_sign": {"agree": 4, "disagree": 0}, "on_each_pair's_order": {"agree": 3, "disagree": 3}, "mean_difference": -0.0525, "mean_absolute_difference_as_percent_of_the_mean_size": 4.1, "mean_absolute_difference_in_changes_between_members_as_percent_of_their_mean_size": 125.9}}}, {"quantity": "the energy to take off VCl₄(g), in eV", "methods_and_checks": ["r²SCAN+rVV10. Each value is one local removal from the lowest structure that a search found, with ligands from within 5 Å. What stays behind was only relaxed, so a value is an upper bound, and can jump by several eV between members with the atom that was within reach and how well its hole heals. All the methods share those structures, so their agreement doesn't make such a jump a trend in etching. None has been checked against a measurement. RPBE and rev-vdW-DF2 are single points on the r²SCAN+rVV10 structures and lattice, and of those only rev-vdW-DF2 has dispersion. The cell keeps the untreated lattice, so a modified layer can be strained. Energies have no zero-point, thermal or spin–orbit terms, and none is a barrier."], "members": [{"member": "6.0 per nm², or 1/2 for each (1×1) cell of the unreconstructed face", "note": "Bonds cut: 5 V–N and 7 V–Cl. It had none of its 4 ligands, and took 4 from other atoms. Its own record lists a doubt.", "r²SCAN+rVV10": 4.04, "RPBE": 1.08, "rev-vdW-DF2": 2.88}, {"member": "9.0 per nm², or 3/4 for each (1×1) cell of the unreconstructed face", "note": "Bonds cut: 4 V–Cl and 1 V–N. It had 4 of its 4 ligands already. Its own record lists a doubt.", "r²SCAN+rVV10": 3.26, "RPBE": 0.23, "rev-vdW-DF2": 2.68}, {"member": "11.9 per nm², or 1 for each (1×1) cell of the unreconstructed face", "note": "Bonds cut: 2 V–Cl and 1 V–N. It had 4 of its 4 ligands already. Its own record lists a doubt.", "r²SCAN+rVV10": 2.02, "RPBE": -0.11, "rev-vdW-DF2": 1.21}, {"member": "17.9 per nm², or 3/2 for each (1×1) cell of the unreconstructed face", "note": "Bonds cut: 3 V–Cl. It had 4 of its 4 ligands already. Its own record lists a doubt.", "r²SCAN+rVV10": 0.49, "RPBE": -2.05, "rev-vdW-DF2": 0.04}], "agreement": {"margin": 0.03, "all methods": {"on_each_member's_sign": {"agree": 2, "disagree": 2}, "on_each_pair's_order": {"agree": 6, "disagree": 0}}, "RPBE against r²SCAN+rVV10": {"on_each_member's_sign": {"agree": 2, "disagree": 2}, "on_each_pair's_order": {"agree": 6, "disagree": 0}, "mean_difference": -2.67, "mean_absolute_difference_as_percent_of_the_mean_size": 108.7, "mean_absolute_difference_in_changes_between_members_as_percent_of_their_mean_size": 26.2}, "rev-vdW-DF2 against r²SCAN+rVV10": {"on_each_member's_sign": {"agree": 4, "disagree": 0}, "on_each_pair's_order": {"agree": 6, "disagree": 0}, "mean_difference": -0.75, "mean_absolute_difference_as_percent_of_the_mean_size": 30.6, "mean_absolute_difference_in_changes_between_members_as_percent_of_their_mean_size": 19.8}}}]}